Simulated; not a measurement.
{"formula": "V2Fe3Ge", "space_group": "P6_3/mmc", "property": "orbital make-up of the electronic states", "method": {"name": "r²SCAN, with Löwdin's projections of the states", "program": "our DFT code", "known_error": "In our tests on 61 crystals, our DFT code and VASP agreed within 0.05 eV on a centre and 1 point on a share nine times in ten, but another choice of orbitals often changes a share by 10 to 60% of itself, and typically moves a centre by 0.1 eV, or by 0.3 for an early metal's d and 0.7 for a metal's p."}, "notes": ["Our DFT code projects the states on free atoms' orbitals, made orthogonal by Löwdin's method, and our own script averages over energy, so counts and shares are approximate.", "A shell's centre is the mean energy of the middle 80% of its filled states, over all its element's atoms, and its marks are the means around their 10% and 90% points. Its count includes its share of the bonds, so a formally empty shell has one too.", "Energies are from the Fermi level, and states are counted down to −12 eV, or −17 for V 3d, Ge 4s and Ge 4p. A shell may have gaps between its marks, so its centre is a mean and needn't be a level. Weight in a distant band can pull a mark far out, and the centre too.", "Densities of states are of both spins, and are converged to about 5%, except beside narrow peaks and in dips. Those at the Fermi level are averaged over about 0.1 eV, so beside a steep edge they take in its tail.", "The rest of the states lies in shells that aren't named, such as most elements' outer s, or in no orbital, as between the atoms. Most metals' empty p shells aren't projected on, so their neighbours' counts and shares take in part of that weight.", "The remaining notes are on the crystal's structure and ground state.", "r²SCAN puts the magnetic metals Cr, Fe and Co too low in energy beside many of their compounds, so one that has been made can seem unstable, most of all where that element is among its competing phases.", "r²SCAN can give a metal moments that are too large, or that the real one lacks, and can choose the wrong order.", "r²SCAN's large moments on V made several metals' volumes over 5% too large in our tests."], "values": {"filled_shells": {"V 3d": {"electrons_per_atom": 3.9, "centre_eV": -1.75, "lower_mark_eV": -4.1, "upper_mark_eV": -0.3}, "Fe 3d": {"electrons_per_atom": 6.8, "centre_eV": -2.8, "lower_mark_eV": -4.7, "upper_mark_eV": -1.0}, "Ge 4s": {"electrons_per_atom": 1.4, "centre_eV": -9.97, "lower_mark_eV": -11.0, "upper_mark_eV": -4.3}, "Ge 4p": {"electrons_per_atom": 3.4, "centre_eV": -4.23, "lower_mark_eV": -6.4, "upper_mark_eV": -1.3}}, "states_at_the_fermi_level_per_eV_per_atom": 0.9, "mean_states_per_eV_per_atom_in_ranges_from_the_fermi_level": {"−1.5 to 0 eV": 0.94, "−0.3 to 0 eV": 0.89, "0 to 0.3 eV": 0.72, "0 to 1.5 eV": 0.95}, "shares_at_the_fermi_level_percent": {"V 3d": 49, "Fe 3d": 34, "Ge 4p": 4, "the rest": 13}, "states_at_the_fermi_level_per_eV_per_atom_of_its_element": {"V 3d": 1.31, "Fe 3d": 0.61, "Ge 4s": 0.022, "Ge 4p": 0.21}}, "structure": {"cell": {"a": 4.737, "c": 7.975}, "sites": [["V", "4f", "1/3", "2/3", 0.0661], ["Fe", "6h", 0.8282, 0.6564, 0.25], ["Ge", "2a", 0, 0, 0]], "relaxed_in": "r²SCAN", "starting_structure": "a calculated one from the Alexandria database"}, "ground_state": {"method": "r²SCAN", "program": "our DFT code", "energy_above_hull_meV_per_atom": 121, "magnetic_order": "antiferromagnetic"}, "notes_on_the_results": {"notes": ["Within 1.5 eV of the Fermi level the density of states, per eV and atom and averaged over about 0.1 eV, is highest (2.15) at the lower end of that range. Within 1.5 eV of the Fermi level it is lowest (0.51) at −0.50 eV."]}, "run_times": {"this_property": ["Our DFT code, r²SCAN single point with density of states (12 atoms, 405 k-points, 2,304-point k-mesh for the density of states, spin-polarised): 82 s on 16 vCPUs (Intel Xeon)."]}}